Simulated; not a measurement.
{"formula": "Mg2RhSi", "space_group": "P6_3/mmc", "property": "Bader charges", "method": {"name": "r²SCAN, with Bader's analysis of the density", "program": "our DFT code", "known_error": "In our tests on over 100 crystals, our DFT code's and VASP's mean charges of an element differed by 0.01 e in the median, and by about 0.3 e at most, in perchlorates, where our DFT code's match a calculation with all the electrons."}, "notes": ["A Bader charge is not an oxidation state: in a salt it's usually smaller, and in an alloy it also counts how the atoms share the space.", "Our own script averages the atoms' charges, and gives any maximum of the density on a bond between two like atoms of a non-metal or metalloid to those atoms.", "Electrons between the atoms, as in an electride, count as an atom's unless the density has a maximum there."], "values": {"mean_charges_e": {"Mg": 1.54, "Rh": -2.77, "Si": -0.3}, "mean_basin_volumes_Å3": {"Mg": 6.4, "Rh": 33.3, "Si": 20.6}}, "structure": {"cell": {"a": 4.166, "c": 8.872}, "sites": [["Mg", "4f", "1/3", "2/3", 0.5858], ["Rh", "2c", "1/3", "2/3", 0.25], ["Si", "2b", 0, 0, 0.25]], "relaxed_in": "r²SCAN", "starting_structure": "a calculated one from the Open Quantum Materials Database"}, "ground_state": {"method": "r²SCAN", "program": "our DFT code", "energy_above_hull_meV_per_atom": 0, "magnetic_order": "none"}, "run_times": {"this_property": ["Our DFT code, r²SCAN single point with Bader charges (8 atoms, 864 k-points): 16 s on 4 vCPUs (AMD EPYC)."]}}